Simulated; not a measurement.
{"formula": "BiIn3Te6", "space_group": "P2_1/m", "property": "point defect", "of": {"defect": "In vacancy", "site": ["In", "2e", 0.4576, 0.25, 0.6641]}, "method": {"name": "HSE06 supercell at one k-point, with the atoms held where r²SCAN+rVV10 left them after a search in PBEsol, and corrected for its size", "program": "VASP 6.6.1, with our DFT code for the band gap and the permittivities, and pydefect 0.10.1 for the correction", "known_error": "This sort of defect wasn't checked systematically, but donors' levels deeper than 0.1 eV were 0.3 eV from measured ones on average, and anion vacancies' 0.5 eV; those tests had no host whose gap r²SCAN closes."}, "notes": ["Only the nearest neighbours are listed, so longer bonds may be left out.", "The remaining notes are on the crystal's structure and ground state.", "Without spin–orbit coupling, the gap in r²SCAN+rVV10 of a compound of Pb, Bi or Po can be far wider than the real one, as it is in PbTe and Bi₂Te₃."], "caution": "Some of these results are doubtful; see the notes after them.", "values": {"host_band_gap_eV": 0.24, "stable_charges": null, "transition_levels": [{"charges": "0/-1", "above_valence_band_eV": null, "below_conduction_band_eV": null}, {"charges": "-1/-3", "above_valence_band_eV": null, "below_conduction_band_eV": null}]}, "structure": {"cell": {"a": 12.458, "b": 4.265, "c": 13.889, "beta": 116.92}, "sites": [["Bi", "2e", 0.2268, 0.25, 0.2398], ["In", "2e", 0.2086, 0.25, 0.9373], ["In", "2e", 0.4576, 0.25, 0.6641], ["In", "2e", 0.8454, 0.25, 0.3108], ["Te", "2e", 0.0066, 0.25, 0.7225], ["Te", "2e", 0.2067, 0.25, 0.5665], ["Te", "2e", 0.4352, 0.25, 0.1875], ["Te", "2e", 0.6366, 0.25, 0.5903], ["Te", "2e", 0.6503, 0.25, 0.1016], ["Te", "2e", 0.8723, 0.25, 0.961]], "relaxed_in": "r²SCAN+rVV10", "starting_structure": "a calculated one from the Alexandria database"}, "ground_state": {"method": "r²SCAN+rVV10", "program": "our DFT code", "energy_above_hull_meV_per_atom": 69, "magnetic_order": "none"}, "notes_on_the_results": {"notes": ["Charges from +1 to −3 were calculated, in a supercell of 60 atoms whose images lie 12.5 Å apart. There, at one mean-value k-point, away from Γ, VASP relaxed 27 defect structures with PBEsol, and then, with r²SCAN+rVV10, the best at each charge that the defect held. A relaxation stops, often at its first step in the second functional, once it is predicted to gain under 4 meV more in the first or 8 meV in the second, and that gain is counted. One that runs out of steps may have up to 50 meV left. The size correction (after Kumagai and Oba) uses a static permittivity of 19 to 107 by axis, from our DFT code's perturbation theory with r²SCAN. That functional gives this crystal a direct gap of only 0.51 eV, so the permittivity is a rough one, from a coarse k-mesh that avoids the points of high symmetry. Of three sites it is on the one that is lowest at a charge of −3, by 0.68 and 0.94 eV in PBEsol. Its other charges were started only there, and on another site its levels may differ.", "VASP then ran HSE06 on three of the defect's structures and on the perfect cell, with the atoms held. Those are the states that were stable in r²SCAN or might become so, and the hybrid hasn't tested any other charge. The valence-band top is the perfect cell's highest level, moved by r²SCAN's step from its k-point to the true top, and the gap of 0.2 eV is HSE06's by our DFT code. Spin–orbit coupling is left out, and may narrow that gap by up to about 1 eV.", "As the Fermi level rises through the gap, the defect's charge seems to go from 0 to −1, then −3. (0/−1) isn't settled: at a charge of 0, its hole might trap itself in so polar a crystal, and no distortion that would trap it was calculated. (−1/−3) isn't settled: at a charge of −2, not every starting structure settled in the search for a distortion that traps its hole. Whatever that state's energy, the charges −1 and −3 cross 0.09 eV above the valence-band top and 0.15 eV below the conduction-band bottom. The charge of −1 may not be stable at all, since the state at a charge of −2 may lie lower. It isn't known whether the defect can turn positive.", "Counting from the valence-band top, the study from r²SCAN+rVV10's energies, in the same gap, has (0/−1) not settled; (−1/−2) not settled; (−2/−3) not settled. Not all of that study's levels are settled.", "At a charge of −3, its 4 nearest Te (at first 2.79 to 2.84 Å away) move by up to 0.8 Å outwards and 0.3 Å inwards. At a charge of −1, one Te atom nearby moves 1.0 Å towards the site, and then has 1 In at 2.79 Å and 2 Te at 3.06 to 3.10 Å, while 2 other Te atoms move 0.8 Å.", "In HSE06 some of the charge is in a band at a charge of −2, so that state is left out.", "At a charge of −1 at least one starting structure didn't settle, or rearranged the whole cell, and is left out. At a charge of −1 or above, the vacancy's holes can bond the anions around it in many ways. So further starting structures brought those anions together, or moved one towards the empty site. The most promising new structures, if any, were also relaxed in r²SCAN+rVV10, and count where it finds them clearly lower. A still lower one isn't ruled out. Not every starting structure settled in the search for a distortion that traps a hole at a charge of −3, so a lower state at a charge of −2 may have been missed.", "These further numbers aren't settled. A state at a charge of −2 isn't counted, since some of the charge is in a band. If it is counted, then by HSE06's own states, at −1, −2 and −3, (−1/−2) lies 0.09 eV above the valence-band top, and (−2/−3) lies 0.09 eV above the valence-band top. The energy of so spread a hole depends on the cell. At its one k-point, the perfect crystal's highest filled level lies 0.09 eV below the valence-band top, and the hole gains up to 0.07 eV by exchange with itself.", "The remaining notes are on the crystal's structure and ground state.", "Spin–orbit coupling takes the ground state's density of states at the Fermi level from 0.00 to 0.02 per eV per atom."]}, "run_times": {"this_property": ["Our DFT code, r²SCAN single point (20 atoms, 18 k-points): 22 s on 4 vCPUs (AMD EPYC).", "Our DFT code, r²SCAN single point (20 atoms, 70 k-points): 16 s on 16 vCPUs (AMD EPYC).", "Our DFT code, r²SCAN single point with band energies, 4 runs (20 atoms, 40 k-points): from 16 s (bands at 15 k-points) to 37 s (bands at 83 k-points) on 16 vCPUs (AMD EPYC), summing to 91 s.", "Our DFT code, HSE06 single point with band energies, 5 runs (20 atoms, 18 k-points): from 5.8 min (bands at 10 k-points) to 11 min (bands at 6 k-points) on 32 vCPUs, summing to 41 min.", "Our DFT code, r²SCAN single point with band energies (20 atoms, 48 k-points, bands at 4 k-points): 16 s on 16 vCPUs (AMD EPYC).", "Our DFT code, r²SCAN DFPT permittivity and Born charges with their ground state (20 atoms, 15 k-points): 6.9 min on 16 vCPUs (AMD EPYC).", "Our DFT code, r²SCAN DFPT Γ-point phonons with their ground state (20 atoms, 15 k-points): 40 min on 16 vCPUs (AMD EPYC).", "pydefect, finite-size charge corrections, 32 runs: 2 to 4 s each on 4 vCPUs, summing to 80 s.", "Its runs, timed or not, include those on the perfect crystal, and the semilocal search for the defect's structures."]}}